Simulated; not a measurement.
{"formula": "ScTiRh", "space_group": "P4/nmm", "property": "magnetic ground state among collinear orders", "method": {"name": "r²SCAN", "program": "dft", "known_error": "On metals with no moment on V to Ni or in an f shell in our tests, it told rightly whether a magnet has a net moment or is an antiferromagnet in 4 of 7, gave moments to 7 of 18 that have no magnetic order, and made weak magnets' moments several times too large. Its competing phases and elements may have used any of our builds. Put on one zero, their energies agreed within 0.13 meV per atom in nine of ten, but about one magnetic run in fifty ended in another state."}, "notes": ["The moments are spins alone, and a site's is that within a sphere whose radius is about 0.4 of its atom's shortest bond.", "The polarisation is averaged over about 0.1 eV.", "r²SCAN can give a metal moments that are too large, or that the real one lacks, and can choose the wrong order."], "caution": "Some of these results are doubtful; see the notes after them.", "structure": {"origin_choice": 2, "cell": {"a": 3.133, "c": 10.463}, "sites": [["Sc", "2c", 0.25, 0.25, 0.1122], ["Ti", "2c", 0.25, 0.25, 0.4169], ["Rh", "2c", 0.25, 0.25, 0.7262]], "relaxed_in": "r²SCAN", "starting_structure": "a calculated one from the Alexandria database"}, "values": {"magnetic_order": "ferromagnetic", "kind_of_order_is_decided_in_this_method": false, "net_moment_μB_per_formula_unit": 0.66, "magnetisation_T": 0.15, "site_moments_μB": {"Sc": 0.36, "Rh": 0.06}, "spin_polarisation_at_fermi_level_percent": 26, "list_of_orders": [{"order": "parallel spins", "energy_meV_per_magnetic_atom": 0}, {"order": "spins opposed in none of the Sc–Sc pairs at 3.13 Å and all at 8.41 Å", "energy_meV_per_magnetic_atom": 4.0}, {"order": "spins opposed in 1/4 of the Sc–Sc pairs at 3.13 Å and 3/4 at 8.41 Å", "energy_meV_per_magnetic_atom": 10.5}, {"order": "spins opposed in half of the Sc–Sc pairs at 3.13 Å and half at 8.41 Å (0.2 μB on Sc)", "energy_meV_per_magnetic_atom": 24}]}, "ground_state": {"method": "r²SCAN", "program": "dft", "energy_above_hull_meV_per_atom": 80}, "notes_on_the_results": {"notes": ["By their coarse meshes of k-points, the list's energies can be several meV off.", "The magnetic order is undecided, since a rougher run with opposed spins, which are slight within the atomic spheres, ended near or below parallel spins and wasn't followed up. The values are for the lowest of the other states.", "This is the lowest state, but for one that is told of below, found from 13 collinear starts. The list's distances and energies, per Sc, are from rougher runs with fewer k-points, on the structure relaxed from parallel spins. With the full k-points, and relaxed only where that promised a gain, the best other state lies 4.1 meV per Sc higher. The list leaves out the state without moments, which lies at +103. One rougher run, whose opposed spins are slight within the atomic spheres, ended 5.8 meV per Sc below parallel spins, and isn't counted among the other states. So parallel spins may lead by less or not at all."]}}